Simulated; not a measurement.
{"formula": "WMoTe3Se", "space_group": "P-6m2", "property": "infrared spectrum", "method": {"name": "r²SCAN+rVV10, from the harmonic vibrations at Γ and the Born charges, with the response to a field in r²SCAN", "program": "dft", "known_error": "In our tests of r²SCAN on 200 measured infrared and Raman lines of 41 crystals, half of the frequencies were within 1.6% and nine in ten within 7%, soft ones worst, but no intensity was compared with a measurement."}, "notes": ["By symmetry, the optical modes are 5A1′ + 5E″, seen in Raman spectra alone; 6A2″, seen in infrared spectra alone; and 6E′, seen in both Raman and infrared spectra.", "Only a few kinds of bond are examined in naming a mode's motion, so it may also stretch others.", "The lines are at their harmonic, transverse frequencies. Stability away from Γ wasn't calculated. Intensities are areas, averaged over directions and for a mole of the formula as it's written. A relative one has the largest as 100, and is null where symmetry forbids the line. Brackets give the direction of the field that is absorbed. Only the main shares of the kinetic energy are given.", "The remaining notes are on the crystal's structure and ground state.", "The ground state's two gaps alone don't show whether spin–orbit coupling has inverted the bands.", "With spin–orbit coupling a gap in r²SCAN+rVV10 is usually too narrow, unless the bands are inverted, so it needn't be nearer the real one than the gap without."], "caution": "Some of these results are doubtful; see the notes after them.", "structure": {"cell": {"a": 3.474, "c": 27.927}, "sites": [["W", "1a", 0, 0, 0], ["W", "1b", 0, 0, 0.5], ["Mo", "2h", "1/3", "2/3", 0.2433], ["Te", "2g", 0, 0, 0.1782], ["Te", "2g", 0, 0, 0.3085], ["Te", "2h", "1/3", "2/3", 0.4346], ["Se", "2h", "1/3", "2/3", 0.0576]], "relaxed_in": "r²SCAN+rVV10", "starting_structure": "a calculated one from the Alexandria database"}, "values": {"infrared_active_lines": 12, "strongest_line_cm-1": 241, "its_intensity_km_per_mol": 284, "total_intensity_km_per_mol": 382, "highest_polar_longitudinal_frequency_cm-1": 296, "lines": [{"frequency_cm-1": 15, "symmetry": "E′ (⊥ c)", "relative_intensity": 0, "raman_active": true, "kinetic_energy": "W 48%, Te 27%, Se 25%"}, {"frequency_cm-1": 16, "symmetry": "E″", "relative_intensity": null, "raman_active": true, "kinetic_energy": "Te 73%, Mo 27%"}, {"frequency_cm-1": 23, "symmetry": "E′ (⊥ c)", "relative_intensity": 0, "raman_active": true, "kinetic_energy": "Te 53%, W 23%"}, {"frequency_cm-1": 24, "symmetry": "A2″ (∥ c)", "relative_intensity": 0, "raman_active": false, "kinetic_energy": "W 46%, Te 34%, Se 19%"}, {"frequency_cm-1": 26, "symmetry": "A1′", "relative_intensity": null, "raman_active": true, "kinetic_energy": "Te 73%, Mo 27%"}, {"frequency_cm-1": 36, "symmetry": "A2″ (∥ c)", "relative_intensity": 0, "raman_active": false, "kinetic_energy": "Te 45%, W 25%, Se 16%"}, {"frequency_cm-1": 120, "symmetry": "E″", "relative_intensity": null, "raman_active": true, "kinetic_energy": "Te 100%"}, {"frequency_cm-1": 120, "symmetry": "E′ (⊥ c)", "relative_intensity": 0, "raman_active": true, "kinetic_energy": "Te 100%"}, {"frequency_cm-1": 125, "symmetry": "E″", "relative_intensity": null, "raman_active": true, "kinetic_energy": "Te 100%"}, {"frequency_cm-1": 165, "symmetry": "E″", "relative_intensity": null, "raman_active": true, "kinetic_energy": "Se 100%", "motion": "stretches W–Se"}, {"frequency_cm-1": 176, "symmetry": "A1′", "relative_intensity": null, "raman_active": true, "kinetic_energy": "Te 100%", "motion": "stretches Mo–Te"}, {"frequency_cm-1": 177, "symmetry": "A2″ (∥ c)", "relative_intensity": 0, "raman_active": false, "kinetic_energy": "Te 100%", "motion": "stretches Mo–Te"}, {"frequency_cm-1": 183, "symmetry": "A1′", "relative_intensity": null, "raman_active": true, "kinetic_energy": "Te 100%"}, {"frequency_cm-1": 201, "symmetry": "E′ (⊥ c)", "relative_intensity": 22, "raman_active": true, "kinetic_energy": "W 58%, Te 42%"}, {"frequency_cm-1": 230, "symmetry": "E′ (⊥ c)", "relative_intensity": 3, "raman_active": true, "kinetic_energy": "Se 54%, W 46%", "motion": "stretches W–Se"}, {"frequency_cm-1": 241, "symmetry": "E″", "relative_intensity": null, "raman_active": true, "kinetic_energy": "Mo 73%, Te 27%", "motion": "stretches Mo–Te"}, {"frequency_cm-1": 241, "symmetry": "E′ (⊥ c)", "relative_intensity": 100, "raman_active": true, "kinetic_energy": "Mo 73%, Te 27%", "motion": "stretches Mo–Te"}, {"frequency_cm-1": 248, "symmetry": "A1′", "relative_intensity": null, "raman_active": true, "kinetic_energy": "Se 100%", "motion": "stretches W–Se"}, {"frequency_cm-1": 249, "symmetry": "A2″ (∥ c)", "relative_intensity": 2, "raman_active": false, "kinetic_energy": "W 58%, Te 42%"}, {"frequency_cm-1": 289, "symmetry": "A2″ (∥ c)", "relative_intensity": 3, "raman_active": false, "kinetic_energy": "Se 52%, W 44%", "motion": "stretches W–Se"}, {"frequency_cm-1": 294, "symmetry": "A2″ (∥ c)", "relative_intensity": 5, "raman_active": false, "kinetic_energy": "Mo 70%, Te 27%", "motion": "stretches Mo–Te"}, {"frequency_cm-1": 296, "symmetry": "A1′", "relative_intensity": null, "raman_active": true, "kinetic_energy": "Mo 73%, Te 27%", "motion": "stretches Mo–Te"}]}, "ground_state": {"method": "r²SCAN+rVV10", "program": "dft", "energy_above_hull_meV_per_atom": 34, "magnetic_order": "none"}, "notes_on_the_results": {"notes": ["The Born charges, as means over directions and each element's atoms, are −1.51 for W, −2.50 for Mo, 1.18 for Te and 0.48 for Se. A line's dipole needn't follow from the mean Born charges, since their principal values run from −2.60 to −0.94 for W, from −3.18 to −1.14 for Mo and from 0.50 to 1.59 for Te.", "The lowest vibration at Γ, at 15 cm⁻¹, is too near zero to tell whether the crystal would distort.", "Spin–orbit coupling more than halves the gap in r²SCAN+rVV10, so these values, which leave it out, may be far off.", "The remaining notes are on the crystal's structure and ground state.", "In r²SCAN+rVV10, a gap as narrow as this crystal's is often half the real one, or less."]}, "run_times": {"this_property": ["r²SCAN+rVV10 finite-difference Γ-point phonons with their ground state (12 atoms, 242 k-points): 5.5 min on 16 vCPUs (Intel Xeon).", "r²SCAN DFPT permittivity and Born charges with their ground state (12 atoms, 242 k-points, 648-point k-mesh for the density and further k-points of its own for the field's response): 74 s on 16 vCPUs (AMD EPYC).", "Together these used 1.8 vCPU-hours."]}}